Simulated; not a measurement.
{"formula": "Pt4Zn3Al", "space_group": "I4/mmm", "property": "surface energy and work function", "of": {"face": "(1 1 4)", "termination": "Pt4Zn3Al, with Pt4Zn3Al at 2.21 Å beneath it as cut"}, "method": {"name": "r²SCAN on a slab", "program": "dft", "known_error": "In our r²SCAN tests, work functions were 0.2 eV too low on average and up to 0.7 (37 faces of 16 crystals), and five elements' mean surface energies within 21% of measurement; compounds' are untested."}, "notes": ["The surface stress is rough: in our test on one face of a metal, it went from 0.8 to 1.9 N/m with the mesh and the thickness.", "The slab is bare and stoichiometric. A learned potential (PET-OMat) chose its cut and starting positions, from which r²SCAN relaxed it. A reconstruction may have been missed, and no other thickness was tried.", "The values leave out spin–orbit coupling."], "values": {"surface_energy_J_per_m2": 1.4, "work_function_eV": 5.02, "tensile_surface_stress_averaged_over_directions_N_per_m": 3.7, "outer_atoms_move_out_from_slab_middle_A": {"Pt": -0.11, "Zn": 0.14, "Al": 0.0}}, "structure": {"cell": {"a": 4.025, "c": 14.002}, "sites": [["Pt", "8g", 0, 0.5, 0.1222], ["Zn", "2a", 0, 0, 0], ["Zn", "4e", 0, 0, 0.2484], ["Al", "2b", 0, 0, 0.5]], "relaxed_in": "r²SCAN", "starting_structure": "a calculated one from the Alexandria database", "slab": {"atoms": 40, "thickness_A": 11.0, "surface_cell": {"a": 5.69, "b": 9.46, "gamma": 72.5}}}, "ground_state": {"method": "r²SCAN", "program": "dft", "energy_above_hull_meV_per_atom": 2, "magnetic_order": "none"}, "notes_on_the_results": {"notes": ["The cut breaks 23.4 Pt–Zn (2.64 to 2.71 Å), 7.8 Pt–Al (2.64 Å), 7.8 Pt–Pt (2.85 Å), 3.9 Zn–Al (2.85 Å) and 3.9 Zn–Zn (2.85 Å) bonds per nm², for the two new faces together."]}, "run_times": {"this_property": ["The learned potential PET-OMat, first guess at the structure, which DFT may not use (8 atoms): 7 s on 4 vCPUs (Intel Xeon).", "The learned potential PET-OMat, screening and relaxations of candidate slabs, 3 runs (at most 112 atoms): from 27 s (1 face) to 3.1 min (14 faces) on 16 vCPUs, summing to 4.1 min.", "r²SCAN relaxation in a fixed cell (40 atoms, 28 k-points, cell with vacuum, 5 steps): 5 s on one H100 GPU.", "r²SCAN relaxation in a fixed cell, 5 runs (cell with vacuum): from 34 s (24 atoms, 45 k-points, 5 steps) to 4.6 min (48 atoms, 25 k-points, 6 steps) on 16 vCPUs, summing to 8.0 min.", "r²SCAN single point, 7 runs: from 56 s (24 atoms, 112 k-points, cell with vacuum) to 3.6 min (48 atoms, 56 k-points, cell with vacuum) on 16 vCPUs, summing to 14 min.", "r²SCAN single point, 3 runs: from 1.8 min (8 atoms, 1,800 k-points) to 2.8 min (16 atoms, 10×10×10 k-mesh) on 4 vCPUs (Intel Xeon), summing to 6.9 min.", "Together these used 7.4 vCPU-hours and 5 s of an H100.", "These runs were for 6 cuts of its faces together."]}}